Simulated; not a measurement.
{"formula": "ZrNbCu2Si4", "space_group": "P4mm", "property": "orbital make-up of the electronic states", "method": {"name": "r²SCAN, with Löwdin's projections of the states", "program": "our DFT code", "known_error": "In our tests on 61 crystals, our DFT code and VASP agreed within 0.05 eV on a centre and 1 point on a share nine times in ten, but another choice of orbitals often changes a share by 10 to 60% of itself, and typically moves a centre by 0.1 eV, or by 0.3 for an early metal's d and 0.7 for a metal's p."}, "notes": ["Our DFT code projects the states on free atoms' orbitals, made orthogonal by Löwdin's method, and our own script averages over energy, so counts and shares are approximate.", "A shell's centre is the mean energy of the middle 80% of its filled states, over all its element's atoms, and its marks are the means around their 10% and 90% points. Its count includes its share of the bonds, so a formally empty shell has one too.", "Energies are from the Fermi level, and states are counted down to −12 eV, or −17 for Zr 4d, Nb 4d and Si 3p. A shell may have gaps between its marks, so its centre is a mean and needn't be a level. Weight in a distant band can pull a mark far out, and the centre too.", "Densities of states are of both spins, and are converged to about 5%, except beside narrow peaks and in dips. Those at the Fermi level are averaged over about 0.1 eV, so beside a steep edge they take in its tail.", "The rest of the states lies in shells that aren't named, such as most elements' outer s, or in no orbital, as between the atoms. Most metals' empty p shells aren't projected on, so their neighbours' counts and shares take in part of that weight."], "values": {"filled_shells": {"Zr 4d": {"electrons_per_atom": 3.4, "centre_eV": -2.46, "lower_mark_eV": -7.0, "upper_mark_eV": -0.6}, "Nb 4d": {"electrons_per_atom": 4.6, "centre_eV": -2.85, "lower_mark_eV": -7.1, "upper_mark_eV": -0.8}, "Cu 3d": {"electrons_per_atom": 9.7, "centre_eV": -3.86, "lower_mark_eV": -5.2, "upper_mark_eV": -2.4}, "Si 3p": {"electrons_per_atom": 2.9, "centre_eV": -3.7, "lower_mark_eV": -7.8, "upper_mark_eV": -1.2}}, "states_at_the_fermi_level_per_eV_per_atom": 0.18, "mean_states_per_eV_per_atom_in_ranges_from_the_fermi_level": {"−1.5 to 0 eV": 0.43, "−0.3 to 0 eV": 0.2, "0 to 0.3 eV": 0.19, "0 to 1.5 eV": 0.27}, "shares_at_the_fermi_level_percent": {"Si 3p": 31, "Nb 4d": 28, "Zr 4d": 27, "Cu 3d": 6, "the rest": 9}, "states_at_the_fermi_level_per_eV_per_atom_of_its_element": {"Zr 4d": 0.38, "Nb 4d": 0.39, "Cu 3d": 0.045, "Si 3p": 0.11}}, "structure": {"cell": {"a": 3.624, "c": 8.951}, "sites": [["Zr", "1a", 0, 0, 0], ["Nb", "1b", 0.5, 0.5, 0.4623], ["Cu", "2c", 0.5, 0, 0.7258], ["Si", "1a", 0, 0, 0.5509], ["Si", "1b", 0.5, 0.5, 0.8991], ["Si", "2c", 0.5, 0, 0.2392]], "relaxed_in": "r²SCAN", "starting_structure": "a calculated one from the Open Quantum Materials Database"}, "ground_state": {"method": "r²SCAN", "program": "our DFT code", "energy_above_hull_meV_per_atom": 19, "magnetic_order": "none"}, "notes_on_the_results": {"notes": ["Within 1.5 eV of the Fermi level the density of states, per eV and atom and averaged over about 0.1 eV, is highest (0.67) at the lower end of that range. Within 1.5 eV of the Fermi level it is lowest (0.17) at +0.55 eV."]}, "run_times": {"this_property": ["Our DFT code, r²SCAN single point with density of states (8 atoms, 400 k-points, 2,592-point k-mesh for the density of states): 21 s on 16 vCPUs (AMD EPYC)."]}}